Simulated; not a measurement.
{"formula": "Sc(NH3)Cl3", "space_group": "P-1", "property": "large polarons", "method": {"name": "r²SCAN+rVV10, by Fröhlich's model and Feynman's solution of it, from the band masses, the Born charges and the vibrations at Γ, with the response to a field in r²SCAN", "program": "dft", "known_error": "In our tests on six simple semiconductors and halides, the electrons' coupling lay within 20% of the value that follows from measurements in five (listed by Devreese, arXiv:cond-mat/0004497) and was half of it in CuCl (whose measured phonon we took from memory), and holes, edges of d or f bands and compounds of Pb, Bi or Po weren't tested."}, "notes": ["Masses are in electron masses, at the polar phonons' energy from each band edge, and α is the Fröhlich coupling. The model leaves out short-range forces, which can trap a carrier whatever its α.", "Here k is in the reciprocal vectors of the cell that is given.", "The remaining notes are on the crystal's structure and ground state.", "The gap in r²SCAN+rVV10 is typically 20 to 30% too narrow, by our tests."], "caution": "Some of these results are doubtful; see the notes after them.", "values": {"electron_frohlich_coupling": 6.87, "electron_polaron_binding_meV": null, "electron_polaron_mass_m_e": null, "hole_frohlich_coupling": 5.3, "hole_polaron_binding_meV": 213, "hole_polaron_mass_m_e": null, "mean_longitudinal_polar_phonon_meV": 37}, "structure": {"cell": {"a": 6.924, "b": 9.06, "c": 9.141, "alpha": 72.44, "beta": 78.03, "gamma": 78.82}, "sites": [["Sc", "2i", 0.0834, 0.1948, 0.4386], ["Sc", "2i", 0.3999, 0.3087, 0.0503], ["N", "2i", 0.2918, 0.2866, 0.5353], ["N", "2i", 0.2982, 0.7983, 0.0425], ["H", "2i", 0.1843, 0.7729, 0.0036], ["H", "2i", 0.2756, 0.4062, 0.4997], ["H", "2i", 0.2674, 0.2569, 0.6541], ["H", "2i", 0.2681, 0.762, 0.1613], ["H", "2i", 0.2842, 0.9177, 0.0134], ["H", "2i", 0.4386, 0.2488, 0.5034], ["Cl", "2i", 0.0889, 0.4212, 0.2019], ["Cl", "2i", 0.1061, 0.955, 0.6633], ["Cl", "2i", 0.2087, 0.6786, 0.434], ["Cl", "2i", 0.2272, 0.1912, 0.9241], ["Cl", "2i", 0.4, 0.08, 0.2863], ["Cl", "2i", 0.4137, 0.5503, 0.8299]], "relaxed_in": "r²SCAN+rVV10", "starting_structure": "a measured one from the Crystallography Open Database"}, "ground_state": {"method": "r²SCAN+rVV10", "program": "dft", "energy_above_hull_meV_per_atom": 0, "magnetic_order": "none"}, "notes_on_the_results": {"notes": ["ε∞ is 2.97 and ε₀ is 5.72, and 1/ε∞ − 1/ε₀, as a mean over directions, is 0.158. The longitudinal polar modes that screen most lie between 17 and 54 meV. One mean stands for them only roughly.", "Electrons, at a point near k = (−0.1, 0.13, 0.13): the conductivity mass is 4.7, and α uses ⟨√m⟩² = 4.7. Summed over the polar modes, α is 6.87, and with a mean phonon of 37 meV the length √(ħ/2mω) is 4.7 Å. The polaron is bound by 293 meV, and its mass is 81. With the band's anisotropy, the coupling adds to the polaron's mass, to first order, as α = 8.18 would in a round band. By direction and band, the masses run from about 2.3 to 18 or more, so one mass stands for them only roughly. The polaron's binding and mass count as no value, since so strongly coupled a carrier may well trap itself and hop, which a large polaron's model doesn't describe.", "Holes, at Γ: the conductivity mass is 1.8, and α uses ⟨√m⟩² = 2.6. Summed over the polar modes, α is 5.30, and with a mean phonon of 37 meV the length √(ħ/2mω) is 6.2 Å. The polaron is bound by 213 meV, and its mass is 23. With the band's anisotropy, the coupling adds to the polaron's mass, to first order, as α = 8.12 would in a round band. By direction and band, the masses run from about 0.63 to 19 or more, so one mass stands for them only roughly. The polaron's mass counts as no value, since at so strong a coupling it rises steeply with any error in α, and the carrier may trap itself.", "Each band within 0.12 eV of an edge is calculated out to 0.4 Å⁻¹ from it, and interpolated smoothly between the calculated directions. The conductivity mass is from the carriers' mean squared speed in those bands, by Boltzmann's weights. Their kT is set to two fifths of the phonons' energy, so that a parabolic band's current would be carried at that energy.", "For the coupling and the range of masses, a band is taken as a parabola in each direction, which understates α and the polaron's mass where it flattens further out. Where it doesn't reach the phonons' energy, the parabola is fitted where it comes nearest to that, and is rough. In the coupling, a split-off band counts by its Boltzmann factor at 300 K, or is left out if it's over 0.04 eV away and flat in some direction. A polaron's mass is the conductivity mass times the factor that Feynman's whole solution gives for the ellipsoid that best fits its band.", "The lowest vibration at Γ, at 30 cm⁻¹, is too near zero to tell whether the crystal would distort."]}, "run_times": {"this_property": ["r²SCAN+rVV10 finite-difference Γ-point phonons with their ground state (32 atoms, 24 k-points): 8.9 min on 16 vCPUs (AMD EPYC).", "r²SCAN DFPT permittivity and Born charges with their ground state (32 atoms, 24 k-points, further k-points of its own for the field's response): 20 s on 16 vCPUs (AMD EPYC).", "r²SCAN+rVV10 single point with band energies, 3 runs (32 atoms, 24 k-points): from 6 s (bands at 1 k-point) to 98 s (bands at 393 k-points) on 16 vCPUs, summing to 2.9 min.", "Together these used 3.2 vCPU-hours."]}}